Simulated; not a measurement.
{"formula": "Pd3Pt2Au3", "space_group": "Immm", "property": "plasma frequency and Fermi velocity", "method": {"name": "r²SCAN", "program": "The DFT code and BoltzTraP2 26.3.1", "known_error": "In our tests on 28 metals, its plasma frequencies missed the measured ones by 13% in the median and were mostly too high, most of all in the magnets Fe and FeSn, at 1.7 and 2.6 times the measured."}, "notes": ["BoltzTraP2 interpolated the bands from 5117 irreducible k-points. The sums over the Fermi surface are at 300 K, without spin–orbit coupling. The plasma frequency is Drude's, unscreened. All electrons are taken to have one mean free path λ, which isn't calculated. Correlations that make electrons heavier are left out."], "structure": {"cell": {"a": 3.958, "b": 3.972, "c": 16.209}, "sites": [["Pd", "2a", 0, 0, 0], ["Pd", "4j", 0.5, 0, 0.3734], ["Pt", "4i", 0, 0, 0.2498], ["Au", "2c", 0.5, 0.5, 0], ["Au", "4j", 0.5, 0, 0.1252]], "relaxed_in": "r²SCAN", "starting_structure": "a calculated one from the Alexandria database"}, "values": {"plasma_frequency_eV": 5.43, "rms_fermi_velocity_1e5_m_per_s": 4.21, "resistivity_times_mean_free_path_1e-16_ohm_m2": 9.07, "lowest_plasma_frequency_eV": 4.99, "highest_plasma_frequency_eV": 5.68, "resistivity_times_mean_free_path_along_best_axis_1e-16_ohm_m2": 8.58, "resistivity_times_mean_free_path_along_worst_axis_1e-16_ohm_m2": 9.35}, "ground_state": {"method": "r²SCAN", "program": "dft", "energy_above_hull_meV_per_atom": 45, "magnetic_order": "none"}, "notes_on_the_results": {"notes": ["The plasma frequency is 5.68 eV along a, 5.60 along b and 4.99 along c, with a root mean square of 5.43. On their own k-mesh, these sums have 1.02 states per eV and atom at the Fermi level.", "The resistivity times λ is 8.58 × 10⁻¹⁶ Ω m² along b, 9.31 along a and 9.35 along c, with a harmonic mean of 9.07."]}, "run_times": {"this_property": ["r²SCAN single point with band energies (8 atoms, 392 k-points, bands at 110 k-points): 23 s on 4 vCPUs (AMD EPYC).", "r²SCAN single point with band energies, 13 runs (8 atoms, 392 k-points): from 11 s (bands at 320 k-points) to 26 s (bands at 711 k-points) on 16 vCPUs (AMD EPYC), summing to 3.9 min.", "BoltzTraP2, band interpolation and Boltzmann transport, 4 runs (8 atoms, 12 bands): from 11 s (110 irreducible k-points) to 29 s (1,734 irreducible k-points) on 4 vCPUs (Intel Xeon), summing to 74 s.", "BoltzTraP2, band interpolation and Boltzmann transport (8 atoms, 12 bands, 5,117 irreducible k-points): 2.3 min on 32 vCPUs (AMD EPYC).", "Together these used 2.4 vCPU-hours."]}}